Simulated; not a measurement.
{"formula": "ScNi4Si", "space_group": "Cmmm", "property": "phonon-limited electrical resistivity", "method": {"name": "Harmonic phonons and their coupling to the electrons by linear response in r²SCAN, without spin–orbit coupling, and then the Boltzmann equation, whose result our own script scales to the converged plasma energy", "program": "dft", "known_error": "In our tests it gave 0.35 to 1.6 times the measured resistivities of 37 compounds, and typically 0.85 times."}, "notes": ["The mesh of phonons stands for a supercell 12 Å wide. The electrons' smearing of 0.4 eV, with which the phonons were calculated, can hide a weak charge-density wave. For the sums over the Fermi surface, the phonons and their coupling were interpolated onto a much denser mesh.", "The resistivity that is given without an axis is the inverse of the conductivity's mean over directions, the mean free path is a mean too, and the plasma energy a root mean square.", "In our tests on 20 superconductors, λ in r²SCAN was typically 1.5 times the value inferred from experiment."], "caution": "Some of these results are doubtful; see the notes after them.", "values": {"resistivity_300K_microohm_cm": 15, "resistivity_by_axis_300K_microohm_cm": {"a": 18, "b": 13, "c": 15}, "resistivity_rise_300K_percent_per_K": 0.38, "resistivity_77K_microohm_cm": 1.9, "resistivity_of_8nm_wire_along_best_of_three_axes_300K_microohm_cm": 23, "current_weighted_mean_free_path_300K_nm": 7.6, "drude_lifetime_300K_fs": 15, "electronic_thermal_conductivity_by_wiedemann_franz_300K_W_per_m_K": 48, "plasma_energy_eV": 4.6, "plasma_energy_by_axis_eV": {"a": 4.1, "b": 5.1, "c": 4.5}, "root_mean_square_fermi_speed_1e6_m_per_s": 0.41, "states_of_both_spins_at_fermi_level_per_eV_per_atom": 0.6, "electron_phonon_coupling_lambda": 0.3, "transport_electron_phonon_coupling": 0.29, "phonon_energy_below_which_half_of_the_transport_coupling_lies_meV": 20, "phonon_energy_below_which_half_of_the_resistivity_at_77K_lies_meV": 16}, "structure": {"cell": {"a": 4.858, "b": 7.897, "c": 3.909}, "sites": [["Sc", "2a", 0, 0, 0], ["Ni", "4f", 0.25, 0.25, 0.5], ["Ni", "4i", 0, 0.3387, 0], ["Si", "2c", 0.5, 0, 0.5]], "relaxed_in": "r²SCAN", "starting_structure": "a calculated one, made by putting other elements into a structure from the Materials Project or the Crystallography Open Database and relaxing it with the learned potential PET-OMat"}, "ground_state": {"method": "r²SCAN", "program": "dft", "energy_above_hull_meV_per_atom": 5, "magnetic_order": "none"}, "notes_on_the_results": {"notes": ["In μΩ cm, the resistivity is 1207 times the transport coupling, λ_tr, over the square of the plasma energy in eV, times 0.93 for how fully 300 K excites the phonons, and times 0.97 for the rest: the current favours the states that scatter least, and the bands change within kT of the Fermi level. The rise with temperature and the value at 77 K are by Ziman's formula, which at 77 K lay 10 to 80% above the full Boltzmann equation in our tests.", "The wire is a square one along b, the best of three directions at right angles, whose walls scatter every electron diffusely. Wires in other directions may differ: in our two tests on cubic metals, they gave up to 7% more in NiAl, and about twice as much in ReO₃.", "The mean free path isn't scaled to the converged plasma energy, and its convergence with the mesh for the Fermi surface wasn't checked. With an eighth of the points on the mesh for the Fermi surface, the resistivity comes out within 1%, and the wire's differs by under 1%. The full mesh's density of states is within 3% of the converged one. The phonons' own mesh wasn't refined. The phonons were calculated directly at none of the wavevectors that would double the primitive cell, so an instability there could be missed."]}, "run_times": {"this_property": ["r²SCAN single point, 2 runs (6 atoms): 9 s (120 k-points) and 27 s (1,280 k-points) on 4 vCPUs (Intel Xeon).", "r²SCAN relaxation (6 atoms, 504 k-points, 3 steps): 18 s on 4 vCPUs (Intel Xeon).", "r²SCAN DFPT electron–phonon coupling with its ground state, Boltzmann resistivity and Eliashberg equations (6 atoms, 9×9×9 k-mesh, 3×3×3 q-mesh, 22×22×22 fine k- and q-mesh): 12 min on 60 vCPUs (Intel Xeon).", "Together these used 12 vCPU-hours."]}}